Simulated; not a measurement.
{"formula": "TaNb2Mo", "space_group": "P4/mmm", "property": "plasma frequency and Fermi velocity", "method": {"name": "r²SCAN", "program": "The DFT code and BoltzTraP2 26.3.1", "known_error": "In our tests on 28 metals, its plasma frequencies missed the measured ones by 13% in the median and were mostly too high, most of all in the magnets Fe and FeSn, at 1.7 and 2.6 times the measured."}, "notes": ["BoltzTraP2 interpolated the bands from 660 irreducible k-points. The sums over the Fermi surface are at 300 K, without spin–orbit coupling. The plasma frequency is Drude's, unscreened. All electrons are taken to have one mean free path λ, which isn't calculated. Correlations that make electrons heavier are left out."], "caution": "The crystal's structure or ground state is in some doubt; see the notes after the results.", "values": {"plasma_frequency_eV": 7.78, "rms_fermi_velocity_1e5_m_per_s": 6.07, "resistivity_times_mean_free_path_1e-16_ohm_m2": 5.51, "lowest_plasma_frequency_eV": 7.76, "highest_plasma_frequency_eV": 7.81, "resistivity_times_mean_free_path_along_best_axis_1e-16_ohm_m2": 5.44, "resistivity_times_mean_free_path_along_worst_axis_1e-16_ohm_m2": 5.64}, "structure": {"cell": {"a": 3.243, "c": 6.59}, "sites": [["Ta", "1a", 0, 0, 0], ["Nb", "2h", 0.5, 0.5, 0.2598], ["Mo", "1b", 0, 0, 0.5]], "relaxed_in": "r²SCAN", "starting_structure": "a calculated one from the Alexandria database"}, "ground_state": {"method": "r²SCAN", "program": "dft", "energy_above_hull_meV_per_atom": 31, "magnetic_order": "none"}, "notes_on_the_results": {"notes": ["The plasma frequency is 7.76 eV in the ab plane and 7.81 along c, with a root mean square of 7.78. On their own k-mesh, these sums have 1.09 states per eV and atom at the Fermi level.", "The resistivity times λ is 5.44 × 10⁻¹⁶ Ω m² in the ab plane and 5.64 along c, with a harmonic mean of 5.51.", "The remaining notes are on the crystal's structure and ground state.", "Another structure of this formula, one from Alexandria in space group I4/mmm, lies 8 meV per atom below the crystal."]}, "run_times": {"this_property": ["r²SCAN single point with band energies, 5 runs (4 atoms, 576 k-points): from 5 s (bands at 256 k-points) to 22 s (bands at 320 k-points) on 4 vCPUs, summing to 69 s.", "BoltzTraP2, band interpolation and Boltzmann transport, 3 runs (4 atoms, 6 bands): from 11 s (256 irreducible k-points) to 13 s (660 irreducible k-points) on 4 vCPUs (AMD EPYC), summing to 36 s.", "Together these used 7.0 vCPU-minutes."]}}